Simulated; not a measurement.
{"formula": "CuScOTe", "space_group": "P4/nmm", "property": "large polarons", "method": {"name": "r²SCAN, by Fröhlich's model and Feynman's solution of it, from the band masses, the Born charges and the vibrations at Γ", "program": "dft", "known_error": "In our tests on six simple semiconductors and halides, the electrons' coupling lay within 20% of the value that follows from measurements in five (listed by Devreese, arXiv:cond-mat/0004497) and was half of it in CuCl (whose measured phonon we took from memory), and holes, edges of d or f bands and compounds of Pb, Bi or Po weren't tested."}, "notes": ["Spin–orbit coupling is left out. Where an edge is made of the levels of Te, other than s levels, it can change that carrier's mass severalfold, and the other values change with the mass.", "Masses are in electron masses, at the polar phonons' energy from each band edge, and α is the Fröhlich coupling. The model leaves out short-range forces, which can trap a carrier whatever its α.", "Here k is in the reciprocal vectors of the cell that is given.", "The remaining notes are on the crystal's structure and ground state.", "r²SCAN puts Cu's and Ag's filled d levels too high, so such a compound's gap is typically 0.6 to 1.1 eV too narrow, and can close."], "caution": "Some of these results are doubtful; see the notes after them.", "structure": {"origin_choice": 2, "cell": {"a": 3.794, "c": 9.343}, "sites": [["Cu", "2a", 0.75, 0.25, 0], ["Sc", "2c", 0.25, 0.25, 0.3984], ["O", "2b", 0.75, 0.25, 0.5], ["Te", "2c", 0.25, 0.25, 0.802]], "relaxed_in": "r²SCAN", "starting_structure": "a calculated one from the Open Quantum Materials Database"}, "values": {"electron_frohlich_coupling": 2.11, "electron_polaron_binding_meV": 64, "electron_polaron_mass_m_e": 2.5, "hole_frohlich_coupling": 1.16, "hole_polaron_binding_meV": 36, "hole_polaron_mass_m_e": 0.61, "mean_longitudinal_polar_phonon_meV": 30}, "ground_state": {"method": "r²SCAN", "program": "dft", "energy_above_hull_meV_per_atom": 100, "magnetic_order": "none"}, "notes_on_the_results": {"notes": ["ε∞ is 10.56 and ε₀ is 31.6, and 1/ε∞ − 1/ε₀, as a mean over directions, is 0.0624. The longitudinal polar modes that screen most lie between 8 and 67 meV. One mean stands for them only roughly.", "Electrons, at a point near k = (0.45, 0.45, 0.02): the conductivity mass is 1.5, and α uses ⟨√m⟩² = 2.1, over 2 bands. Summed over the polar modes, α is 2.11, and with a mean phonon of 29 meV the length √(ħ/2mω) is 7.9 Å. The polaron is bound by 64.1 meV, and its mass is 2.5. With the band's anisotropy, the coupling adds to the polaron's mass, to first order, as α = 2.54 would in a round band. The bands' mixing, which is left out, would make the polaron heavier. By direction and band, the masses run from about 0.43 to 5.5 or more, so one mass stands for them only roughly.", "Holes, at a point near k = (0.32, 0, 0): the conductivity mass is 0.45, and α uses ⟨√m⟩² = 0.67. Summed over the polar modes, α is 1.16, and with a mean phonon of 31 meV the length √(ħ/2mω) is 13.6 Å. The polaron is bound by 36.3 meV, and its mass is 0.61. With the band's anisotropy, the coupling adds to the polaron's mass, to first order, as α = 1.76 would in a round band. By direction and band, the masses run from about 0.17 to 2.2 or more, so one mass stands for them only roughly.", "Each band within 0.12 eV of an edge is calculated out to 0.4 Å⁻¹ from it, and interpolated smoothly between the calculated directions. The conductivity mass is from the carriers' mean squared speed in those bands, by Boltzmann's weights. Their kT is set to two fifths of the phonons' energy, so that a parabolic band's current would be carried at that energy.", "For the coupling and the range of masses, a band is taken as a parabola in each direction, which understates α and the polaron's mass where it flattens further out. Where it doesn't reach the phonons' energy, the parabola is fitted where it comes nearest to that, and is rough. In the coupling, a split-off band counts by its Boltzmann factor at 300 K, or is left out if it's over 0.04 eV away and flat in some direction. A polaron's mass is the conductivity mass times the factor that Feynman's whole solution gives for the ellipsoid that best fits its band.", "With so narrow a calculated gap, ε∞ and a light band's mass can be far off, and the polarons' values with them."]}, "run_times": {"this_property": ["r²SCAN DFPT Γ-point phonons, permittivity and Born charges with their ground state (8 atoms, 192 k-points, 720-point k-mesh for the density and further k-points of its own for the field's response): 97 s on 16 vCPUs (Intel Xeon).", "r²SCAN DFPT Γ-point phonons with their ground state (8 atoms, 648 k-points): 65 s on 16 vCPUs (Intel Xeon).", "r²SCAN single point with band energies, 5 runs (8 atoms, 192 k-points): from 7 s (bands at 1 k-point) to 28 s (bands at 190 k-points) on 4 vCPUs (Intel Xeon), summing to 70 s.", "Together these used 48 vCPU-minutes."]}}